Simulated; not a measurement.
{"formula": "Y2CoNi", "space_group": "P2_1/m", "property": "relaxed structure and formation energy", "method": {"name": "r²SCAN", "program": "dft", "known_error": "On magnetic metals in our tests, it missed measured formation enthalpies by 0.08 eV per atom and volumes by 2% on average. Its competing phases and elements may have used any of our builds. Put on one zero, their energies agreed within 0.13 meV per atom in nine of ten, but about one magnetic run in fifty ended in another state."}, "notes": ["A learned potential took the relaxation's first steps, and DFT finished it. No distortion of lower symmetry was looked for, except any that an order of spins or orbitals brings, so the crystal may be unstable against one.", "The hull is built from a list of measured and predicted phases of these elements, in the same method. Most of those were relaxed by a learned potential and then loosely by DFT, which in a few left the potential's cell as it was.", "In our tests the cohesive energies of 22 transition metals missed by 0.4 eV per atom on average, and a compound carries its elements' errors in proportion.", "The states at the Fermi level are averaged over about 0.1 eV.", "A label such as Y1 counts that element's sites, in the structure's order.", "The formation energy is relative to hcp Y (ferromagnetic in r²SCAN, unlike the real metal; the moments lower that metal by about 40 meV per Y atom), ferromagnetic fcc Co (lower in r²SCAN than its usual form) and ferromagnetic fcc Ni.", "r²SCAN puts the magnetic metals Cr, Fe and Co too low in energy beside many of their compounds, so one that has been made can seem unstable, most of all where that element is among its competing phases. In our tests, the formation energies of CoSb, Co₂P, Zr₂Co, HfCo₂, FeGe, FeSi and Cr₃Si lay about 0.1 to 0.2 eV per atom above measured ones, but those of Pt's alloys with Cr or Fe (CrPt₃, FePt, FePt₃ and Fe₃Pt) lay about as far below.", "A non-collinear magnetic order, of which none was calculated, may be lower.", "r²SCAN can give a metal moments that are too large, or that the real one lacks, and can choose the wrong order."], "structure": {"cell": {"a": 5.769, "b": 3.822, "c": 7.902, "beta": 110.36}, "sites": [["Y", "2e", 0.2147, 0.25, 0.4294], ["Y", "2e", 0.2178, 0.25, 0.9285], ["Co", "2e", 0.6293, 0.25, 0.2812], ["Ni", "2e", 0.6272, 0.25, 0.7836]], "relaxed_in": "r²SCAN", "before_relaxation": {"source": "a calculated one from the Alexandria database", "space_group": "P2_1/m", "cell": {"a": 5.616, "b": 3.915, "c": 7.813, "beta": 110.37}, "sites": [["Y", "2e", 0.2146, 0.25, 0.4332], ["Y", "2e", 0.2164, 0.25, 0.9246], ["Co", "2e", 0.6321, 0.25, 0.2818], ["Ni", "2e", 0.6351, 0.25, 0.7846]]}}, "values": {"formation_energy_eV_per_atom": -0.195, "energy_above_hull_meV_per_atom": 51, "cohesive_energy_eV_per_atom": 4.6, "band_gap_eV": 0.0, "states_at_fermi_level_per_eV_per_atom": 0.53, "unenhanced_sommerfeld_coefficient_mJ_per_K2_per_mol_of_atoms": 1.24, "density_g_per_cm3": 6.01, "volume_Å3_per_atom": 20.42, "magnetic_order": "antiferromagnetic", "kind_of_order_is_decided_in_this_method": true, "net_moment_μB_per_formula_unit": 0.0, "dimensions_of_bonding": 3, "is_polar": false, "nearest_neighbours_Å": {"Co–Ni": 2.36, "Y–Co": 2.86}, "neighbours": {"Y1": "4 Co (2 at 2.87, 1 at 3.01 and 1 at 3.17 Å), 3 Ni (2 at 2.90 and 1 at 2.98 Å) and 6 Y (4 at 3.60 and 2 at 3.63 Å)", "Y2": "3 Co (2 at 2.86 and 1 at 2.97 Å), 4 Ni (2 at 2.87, 1 at 2.96 and 1 at 3.19 Å) and 6 Y (4 at 3.60 and 2 at 3.64 Å)", "Co": "2 Ni at 2.36 Å (108° apart) and 7 Y at 2.86 to 3.17 Å", "Ni": "2 Co at 2.36 Å (108° apart) and 7 Y at 2.87 to 3.19 Å"}, "shortest_distances_of_other_pairs_Å": {"Co–Co": 3.82, "Ni–Ni": 3.82}, "lowest_mixture_of_other_formulas": [{"formula": "YCo", "space_group": "R-3m", "share_of_atoms": 0.5, "formation_energy_eV_per_atom": -0.116, "structure_is_from": "the Materials Project"}, {"formula": "YNi", "space_group": "Pnma", "share_of_atoms": 0.5, "formation_energy_eV_per_atom": -0.374, "structure_is_from": "the Materials Project"}], "energy_above_that_mixture_meV_per_atom": 51}, "notes_on_the_results": {"notes": ["Another structure of this formula, one built by analogy with a form of Pm₂CoNi, in space group Fm-3m, lies 2 meV per atom below the crystal, which counts as a tie, and its volume is about 4% smaller.", "The relaxed crystal is itself among the listed phases, one from Alexandria."]}, "run_times": {"relaxation_and_ground_state": ["The learned potential PET-OMat, first guess at the structure, which DFT may not use (8 atoms): 7 s on 4 vCPUs (Intel Xeon).", "r²SCAN single point, 2 runs (8 atoms): 15 s (60 k-points, spin-polarised) and 17 s (270 k-points, light settings) on 4 vCPUs (AMD EPYC).", "r²SCAN single point, 19 runs (spin-polarised): from 10 s (8 atoms, 300 k-points, light settings) to 47 s (32 atoms, 70 k-points, light settings) on 16 vCPUs, summing to 6.3 min.", "r²SCAN relaxation, 2 runs (8 atoms, 240 k-points, spin-polarised): 24 s (7 steps) and 47 s (5 steps) on 16 vCPUs.", "r²SCAN single point with band energies (8 atoms, 560 k-points, bands at 374 k-points, spin-polarised): 63 s on 16 vCPUs (AMD EPYC).", "Together these used 2.3 vCPU-hours."]}}